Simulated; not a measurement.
{"material": "amorphous Hf₆₉Si₂₃Y₈ oxide", "family": "amorphous high-κ oxides", "design": {"base": "Hf", "second": "Y", "second_percent": 8, "third": "Si", "third_percent": 23, "fourth": null, "fourth_percent": 0, "nitrogen": 0}, "nominal_atomic_percent": {"Hf": 23.31, "O": 66.22, "Si": 7.77, "Y": 2.7}, "method": "The learned potential PET-MAD-S 1.6 cooled 6 melts of about 99 atoms (starting temperature 4100 to 4400 K) at 91 to 97 K/ps, with its pressure corrected to DFT's, to 45% of their starting temperature, and then to 300 K in a few ps. r²SCAN+rVV10 then relaxed each glass's atoms and volume at 0 K. Springs kept the hot anions from pairing. So fast a quench leaves more disorder than a real glass has, and the composition may really crystallise or unmix. VASP then calculated the cells in r²SCAN+rVV10 at one k-point, without spin. A cell counts as relaxed if no force is over 0.15 eV/Å. A learned potential proposes how the ions follow a strain or a field, and directions in which it slides are pinned. That can leave one cell's modulus a fifth too high. The moduli are Voigt's averages, an upper bound. Neighbours are counted within 1.32 times the cation's usual distance to its three nearest anions, and their means are over the cations. The mean bond length averages each kind of bond's median. The formation energy is from the elements' crystals and molecules, whose runs had their own cutoff and k-meshes, with no correction. The electrons' responses are plain r²SCAN's. The spectrum is of independent electrons on a finer mesh, with the empty bands raised by HSE06's shift. Tauc's line is fitted where α is 30,000 to 200,000 per cm, and no gap is given where it ends well below the cells' lowest transitions. The index is at 633 nm, from ε∞ in a finite field, with that spectrum's dispersion.", "check_against_measurements": {"summary": "Against measurements on dense films and bulk glasses of oxides and oxynitrides, this method's mean error, and its root-mean-square error in a change, were: density 1% low and 5% (45 cases); Young's modulus 18% low and 21% (29 cases); index 1% high and 3% (34 cases); dielectric constant κ 3% low and 37% (76 cases); Tauc gap 13% low and 23% (31 cases, and 1 with no value). Over amorphous materials of all sorts, they were 1% high and 2% for 50 bond lengths, and 1% high and 13% for 53 coordination numbers. No formation energy or thermal conductivity was compared.", "properties": {"density": {"bar": "met", "least_change_taken_as_resolved": "12%"}, "Young's modulus": {"bar": "missed, with an error in a change of 21% (23% among films), against a bar of 11% and 64% for predicting no change", "least_change_taken_as_resolved": "26%"}, "refractive index": {"bar": "missed, with an error in a change of 4.1% among films, against a bar of 3.5% and 19% for predicting no change", "least_change_taken_as_resolved": "7%"}, "dielectric constant κ": {"bar": "missed, with an error in a change of 37% (45% among films), against a bar of 15% and 90% for predicting no change", "least_change_taken_as_resolved": "57%"}, "Tauc gap": {"bar": "missed, with an error in a change of 23%, against a bar of 9% and 39% for predicting no change", "least_change_taken_as_resolved": "26%"}, "mean bond length": {"bar": "missed, with an error in a change of 2.7% among films, against a bar of 2% and 22% for predicting no change", "least_change_taken_as_resolved": "4%"}, "mean coordination number": {"bar": "missed, with an error in a change of 13% (15% among films), against a bar of 10% and 69% for predicting no change", "least_change_taken_as_resolved": "17%"}}}, "density_g_per_cm3": {"mean": 7.512, "standard_error": 0.044, "cells": 6}, "youngs_modulus_gpa": {"mean": 115.433, "standard_error": 5.185, "cells": 6}, "refractive_index": {"mean": 1.954, "standard_error": 0.005, "cells": 4}, "static_dielectric_constant": {"mean": 14.999, "standard_error": 0.544, "cells": 4}, "tauc_gap_ev": {"mean": 5.576, "standard_error": 0.032, "cells": 4}, "mean_coordination": {"mean": 5.79, "standard_error": 0.047, "cells": 6}, "mean_bond_length_angstrom": {"mean": 2.043, "standard_error": 0.007, "cells": 6}, "formation_energy_ev_per_atom": {"mean": -3.548, "standard_error": 0.013, "cells": 6}, "reuss_lower_bound_on_youngs_modulus_gpa": 97.324, "neighbours": {"Hf": {"O": {"number": 6.268, "median_distance_angstrom": 2.097}}, "O": {"Hf": {"number": 2.207, "median_distance_angstrom": 2.097}, "Si": {"number": 0.474, "median_distance_angstrom": 1.632}, "Y": {"number": 0.273, "median_distance_angstrom": 2.321}}, "Si": {"O": {"number": 4.043, "median_distance_angstrom": 1.632}}, "Y": {"O": {"number": 6.688, "median_distance_angstrom": 2.321}}}, "spectrum": {"note": "Near and below the gap it includes the defect states that so fast a quench leaves.", "photon_energy_ev": [4.6, 5.1, 5.6, 6.1, 6.6, 7.1, 7.6, 8.1, 8.6], "epsilon_2": [0.0, 0.0, 0.029, 0.284, 0.923, 2.066, 3.296, 4.054, 4.405]}, "notes_on_the_results": {"remarks": ["HSE06's highest filled and lowest empty levels at Γ, which may be a defect's, lie 5.47, 5.28, 5.35, 5.78 eV apart in the cells. It puts the six levels on each side of the gap 1.13 eV further apart, on average, than r²SCAN does.", "Tauc's line is fitted to the cells' mean r²SCAN spectrum of independent electrons, raised by that much, where α is 30,000 to 200,000 cm⁻¹. α first reaches 10,000 cm⁻¹ at 5.80 eV and 100,000 cm⁻¹ at 6.50 eV.", "The cells' own indices are 1.938, 1.958, 1.958, 1.960, and those cells' mean density is 7.498 g/cm³."]}, "run_times": ["melt and quench on the learned potential PET-MAD-S 1.6 (with VASP's single points, to correct its pressure), 6 runs (98 to 100 atoms): 7,591 to 13,058 s each on 4 vCPUs (AMD EPYC).", "r²SCAN+rVV10 relaxation in VASP, 6 runs (98 to 100 atoms): 317 to 893 s each on 16 vCPUs (AMD EPYC).", "r²SCAN response to a field in VASP, 4 runs (98 to 100 atoms): 1,203 to 2,006 s each on 16 vCPUs (AMD EPYC).", "r²SCAN+rVV10 force constants in VASP, 4 runs (98 to 100 atoms): 655 to 904 s each on 16 vCPUs (AMD EPYC, Intel Xeon).", "r²SCAN+rVV10 elastic constants in VASP, 6 runs (98 to 100 atoms): 799 to 1,896 s each on 16 vCPUs (AMD EPYC, Intel Xeon).", "HSE06 levels in VASP, 4 runs (98 to 100 atoms): 154 to 293 s each on 16 vCPUs (AMD EPYC, Intel Xeon).", "r²SCAN optical spectrum in VASP, 4 runs (98 to 100 atoms): 475 to 933 s each on 16 vCPUs (AMD EPYC, Intel Xeon)."]}